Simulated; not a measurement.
{"formula": "AuGe2S2", "space_group": "C2/m", "property": "orbital make-up of the electronic states", "method": {"name": "r²SCAN+rVV10, with Löwdin's projections of the states", "program": "our DFT code", "known_error": "In our tests on 61 crystals, our DFT code and VASP agreed within 0.05 eV on a centre and 1 point on a share nine times in ten, but another choice of orbitals often changes a share by 10 to 60% of itself, and typically moves a centre by 0.1 eV, or by 0.3 for an early metal's d and 0.7 for a metal's p."}, "notes": ["Our DFT code projects the states on free atoms' orbitals, made orthogonal by Löwdin's method, and our own script averages over energy, so counts and shares are approximate.", "A shell's centre is the mean energy of the middle 80% of its filled states, over all its element's atoms, and its marks are the means around their 10% and 90% points. Its count includes its share of the bonds, so a formally empty shell has one too.", "Energies are from the Fermi level, and states are counted down to −12 eV, or −17 for Ge 4s, Ge 4p and S 3p. A shell may have gaps between its marks, so its centre is a mean and needn't be a level. Weight in a distant band can pull a mark far out, and the centre too.", "Densities of states are of both spins, and are converged to about 5%, except beside narrow peaks and in dips. Those at the Fermi level are averaged over about 0.1 eV, so beside a steep edge they take in its tail.", "The rest of the states lies in shells that aren't named, such as most elements' outer s, or in no orbital, as between the atoms. Most metals' empty p shells aren't projected on, so their neighbours' counts and shares take in part of that weight.", "These states are calculated without spin–orbit coupling, which would split Au 5d."], "values": {"filled_shells": {"Au 5d": {"electrons_per_atom": 9.6, "centre_eV": -4.57, "lower_mark_eV": -5.9, "upper_mark_eV": -3.0}, "Ge 4s": {"electrons_per_atom": 1.5, "centre_eV": -8.36, "lower_mark_eV": -14.1, "upper_mark_eV": -1.6}, "Ge 4p": {"electrons_per_atom": 2.4, "centre_eV": null, "lower_mark_eV": null, "upper_mark_eV": -1.1}, "S 3p": {"electrons_per_atom": 4.4, "centre_eV": -3.41, "lower_mark_eV": -7.3, "upper_mark_eV": -1.1}}, "states_at_the_fermi_level_per_eV_per_atom": 0.28, "mean_states_per_eV_per_atom_in_ranges_from_the_fermi_level": {"−1.5 to 0 eV": 0.37, "−0.3 to 0 eV": 0.29, "0 to 0.3 eV": 0.13, "0 to 1.5 eV": 0.17}, "shares_at_the_fermi_level_percent": {"Ge 4p": 32, "S 3p": 31, "Ge 4s": 17, "Au 5d": 12, "the rest": 9}, "states_at_the_fermi_level_per_eV_per_atom_of_its_element": {"Au 5d": 0.16, "Ge 4s": 0.12, "Ge 4p": 0.22, "S 3p": 0.21}}, "structure": {"cell": {"a": 21.173, "b": 3.397, "c": 5.98, "beta": 102.07}, "sites": [["Au", "4i", 0.2251, 0, 0.3044], ["Ge", "4i", 0.1172, 0, 0.4096], ["Ge", "4i", 0.3133, 0, 0.0701], ["S", "4i", 0.1097, 0, 0.7981], ["S", "4i", 0.4491, 0, 0.7237]], "relaxed_in": "r²SCAN+rVV10", "starting_structure": "a calculated one from the Alexandria database"}, "ground_state": {"method": "r²SCAN+rVV10", "program": "our DFT code", "energy_above_hull_meV_per_atom": 54, "magnetic_order": "none"}, "notes_on_the_results": {"notes": ["Part of Ge 4p lies far down, among the s bands, which pull its lower mark down to −12.5 eV, and can pull its centre too, which comes out at −4.85 eV, so neither is given as a value.", "Within 1.5 eV of the Fermi level the density of states, per eV and atom and averaged over about 0.1 eV, is highest (0.49) at the lower end of that range. Within 1.5 eV of the Fermi level it is lowest (0.070) at +1.10 eV."]}, "run_times": {"this_property": ["Our DFT code, r²SCAN+rVV10 single point with density of states (10 atoms, 726 k-points, 4,400-point k-mesh for the density of states): 83 s on 16 vCPUs (AMD EPYC)."]}}